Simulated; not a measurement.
{"molecule": "Rh(EtCp)(cod)", "what": "The cross section and rate for the ionisation of (1,5-cyclooctadiene)(ethylcyclopentadienyl)rhodium by electrons, with its polarisability, in the gas", "formula": "C15H21Rh", "ligands": {"EtCp": "ethylcyclopentadienyl", "cod": "1,5-cyclooctadiene"}, "about": "Each species is calculated as one molecule in vacuum, in its lowest form found. Molecules are chosen to fill series, and some have never been made.", "series": ["The ions of Rh(cod)X, in the gas", "The ions of Rh(EtCp)L (L neutral), in the gas"], "method": {"structure": "The lowest form found of the neutral, a singlet, from starts that the learned potential OrbMol-v2 proposed. It was relaxed in ωB97X-D3(BJ), in PySCF.", "cross_section": "The binary-encounter-Bethe (BEB) model of Kim and Rudd (Phys. Rev. A 50, 3954), a formula with no fitted constant, on the binding and kinetic energies of Hartree–Fock orbitals from PySCF 2.15.1. Those are in def2-TZVP. The level with the largest share (97%) of the orbital that ωB97X-D3(BJ)'s ion lacks is moved to ωB97M-V's vertical ionisation energy, as is any that lies above that, and the others keep Hartree–Fock's energies, which are often too deep. The rates depend strongly on those levels, so they're rougher than the peak. It's the total over all the ions that a collision gives, but leaves out excitation followed by autoionisation. Orbitals of like energies are listed together. Atoms beyond Ne have that basis uncontracted, and SBKJC core potentials, after Huo and Kim (Chem. Phys. Lett. 319, 576). Ionisation from those cores is left out.", "on_G₀W₀'s_levels": "The same sum, on ωB97X-D3(BJ)'s orbitals in that basis, with their binding energies from PySCF's G₀W₀ (density-fitted, by analytic continuation), and with no level moved. Each estimates a band of the photoelectron spectrum, without spin–orbit coupling, though beyond about 20 eV a real band often breaks up into satellites. Levels that DFT puts deeper than 40 eV only keep DFT's energies, and are marked so. A level's make-up is Löwdin's, in the free atoms' orbitals.", "dipole_and_polarisability": "ωB97M-V without its VV10 term, in PySCF, with all electrons in x2c-TZVPPall and diffuse functions. The polarisability is the electronic part alone, from the dipole in small static fields."}, "checks_against_measurements": ["On 1 measured peak cross section of a transition metal's compound, BEB on Hartree–Fock's levels is off by 0.30 Å² (2.0%), but that is too few to judge. BEB on G₀W₀'s levels is off by 9.7%.", "The rates, and the cross sections away from the peak, aren't checked.", "On 23 measured first photoelectron bands of transition metals' compounds (mostly closed shells), G₀W₀ is off by a mean of 0.25 eV (2.6%) and at most 0.7 eV, which passes the limit of 5% that was set beforehand. Their deeper levels aren't checked.", "On 16 measured polarisabilities (of hydrides, halides, three metallocenes and OsO4), ωB97M-V is off by a mean of 0.31 Å³ (3.6%), which passes the limit of 6% that was set beforehand, as do its trends. It had no case like this one, so this counts as unchecked."], "vertical_ionisation_energy_eV": {"ωB97M-V": 6.88, "PBE0-D3(BJ)": 6.75, "r²SCAN-D4": 6.7, "B2GP-PLYP-D3(BJ)": 6.87}, "Hartree–Fock_orbitals_[binding_eV,kinetic_eV,electrons]": [[7.1, 38.5, 2, "moved to the ionisation energy"], [8.8, 31.0, 2], [9.8, 43.7, 2], [10.2, 64.2, 2], [10.4, 57.4, 2], [10.5, 48.5, 2], [10.9, 51.2, 2], [11.1, 65.5, 2], [12.2, 35.1, 4], [13.1, 33.1, 6], [13.4, 34.1, 4], [13.8, 33.5, 4], [14.4, 32.9, 4], [14.9, 33.8, 4], [15.4, 34.2, 2], [15.7, 28.5, 6], [16.6, 26.3, 4], [16.9, 26.7, 2], [18.1, 27.6, 2], [18.5, 32.6, 2], [18.9, 28.9, 2], [19.6, 32.0, 2], [20.2, 35.2, 4], [21.9, 36.4, 2], [23.0, 36.0, 2], [24.4, 37.1, 2], [25.5, 39.2, 4], [26.0, 40.8, 2], [28.3, 37.4, 6], [30.2, 35.3, 2], [31.9, 38.0, 2], [63.9, 64.8, 6], [101.3, 43.3, 2], [305.4, 435.9, 30]], "BEB_cross_section_Å²": {"8 eV": 0.317, "10 eV": 1.13, "12 eV": 2.77, "15 eV": 6.53, "20 eV": 14.8, "30 eV": 27.5, "50 eV": 38.2, "70 eV": 40.6, "100 eV": 39.6, "200 eV": 31.6, "500 eV": 18.6, "1000 eV": 11.3}, "its_peak": {"eV": 75, "Å²": 40.6}, "BEB_rate_coefficient_for_Maxwellian_electrons_m³_per_s": {"kT = 2 eV": {"value": 1.7e-15, "with_the_methods'_highest_and_lowest_ionisation_energies": [1.7e-15, 1.8e-15]}, "kT = 3 eV": {"value": 1e-14, "with_the_methods'_highest_and_lowest_ionisation_energies": [1e-14, 1.1e-14]}, "kT = 5 eV": {"value": 5.8e-14, "with_the_methods'_highest_and_lowest_ionisation_energies": [5.8e-14, 5.9e-14]}, "kT = 10 eV": {"value": 2.8e-13, "with_the_methods'_highest_and_lowest_ionisation_energies": [2.8e-13, 2.9e-13]}}, "on_G₀W₀'s_levels": {"G₀W₀_levels_[binding_eV,kinetic_eV,electrons,make-up]": [[6.9, 42.1, 2, "75% C 2p"], [7.7, 68.1, 2, "83% Rh 4d"], [8.2, 64.2, 2, "65% Rh 4d, 26% C 2p"], [8.5, 33.2, 2, "90% C 2p"], [8.6, 61.5, 2, "71% Rh 4d, 24% C 2p"], [9.3, 44.5, 2, "63% C 2p, 25% Rh 4d"], [9.7, 49.5, 2, "50% C 2p, 43% Rh 4d"], [9.9, 42.2, 2, "61% C 2p, 20% H 1s"], [11.1, 36.1, 4, "72% C 2p, 26% H 1s"], [12.1, 34.3, 8, "65% C 2p, 30% H 1s"], [12.5, 34.2, 6, "71% C 2p, 21% H 1s"], [13.0, 34.1, 4, "78% C 2p"], [13.6, 34.6, 4, "72% C 2p, 22% H 1s"], [13.8, 32.7, 2, "82% C 2p"], [14.1, 29.2, 2, "70% C 2p, 25% H 1s"], [14.4, 29.5, 4, "70% C 2p, 24% H 1s"], [14.9, 28.6, 2, "70% C 2p, 24% H 1s"], [15.3, 26.6, 4, "66% C 2p, 25% H 1s"], [16.2, 29.6, 2, "54% C 2p, 29% H 1s"], [16.6, 32.0, 2, "59% C 2p, 24% H 1s"], [16.9, 28.6, 2, "57% C 2p, 25% H 1s"], [17.5, 31.4, 2, "51% C 2p, 26% H 1s"], [17.8, 36.0, 4, "48% C 2p, 26% C 2s"], [19.1, 37.3, 2, "41% C 2p, 31% C 2s"], [20.3, 36.8, 2, "38% C 2s, 31% C 2p"], [21.0, 38.0, 2, "45% C 2s, 32% C 2p"], [21.9, 40.1, 4, "50% C 2s, 31% C 2p"], [22.2, 41.5, 2, "54% C 2s, 30% C 2p"], [23.9, 38.9, 4, "63% C 2s"], [24.5, 37.1, 2, "59% C 2s, 20% C 2p"], [25.5, 35.8, 2, "68% C 2s"], [26.7, 38.6, 2, "64% C 2s, 24% C 2p"], [56.2, 65.2, 6, "98% Rh 4p", "DFT's"], [89.5, 43.9, 2, "95% Rh 4s", "DFT's"], [279.5, 435.5, 30, "99% C 1s", "DFT's"]], "BEB_cross_section_Å²": {"8 eV": 0.34, "10 eV": 2.0, "12 eV": 4.49, "15 eV": 10.2, "20 eV": 20.6, "30 eV": 35.2, "50 eV": 46.5, "70 eV": 48.5, "100 eV": 46.8, "200 eV": 36.7, "500 eV": 21.4, "1000 eV": 12.9}, "its_peak": {"eV": 70, "Å²": 48.5}, "BEB_rate_coefficient_for_Maxwellian_electrons_m³_per_s": {"kT = 2 eV": 2.6e-15, "kT = 3 eV": 1.6e-14, "kT = 5 eV": 8.2e-14, "kT = 10 eV": 3.7e-13}, "agreement": "Its first level, at 6.89 eV, is within 1% of ωB97M-V's vertical ionisation energy without its spin–orbit shift. Its peak is 19% above that on Hartree–Fock's levels, and its rate at kT = 3 eV is 50% above theirs."}, "in_ωB97M-V": {"dipole_moment_D": 0.4, "mean_polarisability_Å³": 29.3}, "atoms_in_ωB97X-D3(BJ)_Å": "Rh 0.000 0.000 0.000; C 1.244 -1.674 0.906; C 0.536 -2.210 -0.193; C -0.462 -3.336 -0.182; C -1.244 -3.460 1.124; C 0.948 -1.468 -1.361; C 1.958 -0.530 -0.994; C 2.083 -0.604 0.423; H 1.154 -1.986 1.945; H 0.067 -4.284 -0.390; H -1.159 -3.191 -1.024; H -0.577 -3.681 1.972; H -1.986 -4.272 1.066; H -1.771 -2.519 1.350; H 0.585 -1.655 -2.373; H 2.497 0.140 -1.661; H 2.758 -0.007 1.037; C -1.383 2.299 -1.368; C -0.994 2.898 -0.009; C -0.082 1.957 0.776; C -0.572 1.029 1.732; C -2.040 0.810 2.054; C -2.888 0.622 0.788; C -2.071 0.005 -0.346; C -1.409 0.782 -1.335; H -2.351 2.702 -1.723; H -0.632 2.596 -2.117; H -0.480 3.860 -0.159; H -1.887 3.130 0.591; H 0.941 2.318 0.927; H 0.111 0.762 2.547; H -2.106 -0.103 2.668; H -2.432 1.632 2.683; H -3.318 1.579 0.455; H -3.750 -0.027 1.011; H -2.381 -1.002 -0.649; H -1.281 0.313 -2.318", "run_times": ["ωB97X-D3(BJ) relaxations of a neutral species, with its vibrations, and its single points in four functionals and with spin–orbit coupling, and its ions at that structure, its Hartree–Fock orbitals and its dipole in small fields, in PySCF (37 atoms): 2,436 s on 32 vCPUs (AMD EPYC).", "ωB97X-D3(BJ) single points of a neutral and its cation, with the neutral's Hartree–Fock orbitals and G0W0 levels, in PySCF (37 atoms): 1,150 s on 32 vCPUs (AMD EPYC)."]}